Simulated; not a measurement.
{"formula": "LaMgNi2Zn2", "space_group": "P-3m1", "property": "Bader charges", "method": {"name": "r²SCAN, with Bader's analysis of the density", "program": "our DFT code", "known_error": "In our tests on over 100 crystals, our DFT code's and VASP's mean charges of an element differed by 0.01 e in the median, and by about 0.3 e at most, in perchlorates, where our DFT code's match a calculation with all the electrons."}, "notes": ["A Bader charge is not an oxidation state: in a salt it's usually smaller, and in an alloy it also counts how the atoms share the space.", "Our own script averages the atoms' charges, and gives any maximum of the density on a bond between two like atoms of a non-metal or metalloid to those atoms.", "Electrons between the atoms, as in an electride, count as an atom's unless the density has a maximum there."], "structure": {"cell": {"a": 4.248, "c": 6.769}, "sites": [["La", "1a", 0, 0, 0], ["Mg", "1b", 0, 0, 0.5], ["Ni", "2d", "1/3", "2/3", 0.3093], ["Zn", "2d", "1/3", "2/3", 0.6834]], "relaxed_in": "r²SCAN", "starting_structure": "a calculated one from the Alexandria database"}, "values": {"mean_charges_e": {"La": 1.45, "Mg": 1.56, "Ni": -0.99, "Zn": -0.51}, "mean_basin_volumes_Å3": {"La": 23.5, "Mg": 5.7, "Ni": 19.9, "Zn": 18.4}}, "ground_state": {"method": "r²SCAN", "program": "our DFT code", "energy_above_hull_meV_per_atom": 48, "magnetic_order": "none"}, "run_times": {"this_property": ["Our DFT code, r²SCAN single point with Bader charges (6 atoms, 972 k-points): 21 s on 4 vCPUs (AMD EPYC)."]}}